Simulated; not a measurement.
{"material": "amorphous SiO₂/largely crystalline HfO₂ with an oxide layer of 75% Gd and 25% Li", "family": "dipole layers between amorphous silica and largely crystalline hafnia", "design": {"dopant": "Gd", "codopant": "Li", "share": 25}, "added_cations_1e14_per_cm2": {"Gd": 5.44, "Li": 1.81}, "method": "Learned potentials made this structure. NEP89 quenched the two films, and PET-MAD relaxed them, and then, with every mass set to 25 u, melted the middle of the stack at 5000 K, held it at 3200 K for 4.5 ps, cooled it to 1400 K in 9 ps and then to 100 K, and relaxed it. r²SCAN in VASP at 420 eV (PAW, Γ point, dipole correction) then relaxed it for up to 12 steps, towards 0.12 eV/Å. Atoms tagged 0 stayed where the potentials put them, and those tagged 2 moved as one body. A threshold shift is the vacuum step of a blank, which is the same stack with a layer of HfO₂, less this stack's. The learned potential is poor for open 4f shells, so it melted Y in place of Gd, and only the DFT relaxation tells the two apart. There Gd is trivalent, with its 4f electrons held in the core, so their levels are left out of the gap. Our DFT code has no PAW file of Eu, Gd or Yb with 4f in the core, so VASP calculated these cells. The undoped ones are our DFT code's.", "check_against_measurements": "This method missed its check: for six elements, differences between mean shifts were 0.32 V off, where 0.25 was allowed and predicting no change gives 0.44. That supports a large change's direction, and not its size. The other quantities are unchecked. Measured with Gd alone, in other stacks: about −0.35 V from a cap of unknown dose, though +0.11 V without the gate's silicon overlayer (Caraveo-Frescas et al., Applied Physics Letters, 2012). No measured shift was compared for Li.", "limits": "There is no silicon channel, gate metal or fixed charge, and the layer was put at the interface by hand. The potentials have no explicit long-range electrostatics. PET-MAD's energies favour large dipoles more than r²SCAN's do, so it probably exaggerates differences between layers. The slab's free faces can set its gap. The melt's height is fixed by an assumed volume for each oxide, which the added thickness mostly repeats.", "note": "This is one small glass. Its step scatters from glass to glass by 0.6 to 1.2 V, depending on the layer, so only the mean of many is a prediction. A state's shares are of its weight inside VASP's PAW spheres, and another division would give other shares.", "zero_of_the_shifts": "The blank only adds HfO₂ to HfO₂, which should shift nothing, yet its vacuum step lies 0.26 ± 0.05 V from that of the stack with no layer, for an unknown cause. So the zero of these shifts is unsure by about that much, and those from the blank were mostly more negative than the measured ones.", "threshold_shift_of_all_cells_V": {"mean": -0.629, "standard_error": 0.085, "cells": 126, "mean_from_the_stack_with_no_layer": -0.366}, "r2SCAN": {"vacuum_step_hafnia_less_silica_eV": -1.629, "slab_gap_eV": 3.251, "highest_filled_state_shares": {"Si": 0.01, "O": 0.98, "Hf": 0.0, "Gd": 0.0, "Li": 0.01}, "lowest_empty_state_shares": {"Si": 0.0, "O": 0.14, "Hf": 0.85, "Gd": 0.0, "Li": 0.0}, "threshold_shift_V": 1.008, "largest_force_left_eV_per_angstrom": 0.071, "dopants": {"Gd": {"effective_coordination_number": 5.52, "oxygen_bond_angstrom": 2.295, "share_of_its_oxygens_on_Si": 0.61, "share_of_its_oxygens_on_Hf": 0.57}, "Li": {"effective_coordination_number": 2.72, "oxygen_bond_angstrom": 1.957, "share_of_its_oxygens_on_Si": 1.0, "share_of_its_oxygens_on_Hf": 0.0}}, "Si_O_Si_bridges": 39, "oxygens_on_one_Si": 18, "O_O_bonds": 0}, "structure_from_the_learned_potentials": {"cell_angstrom": [10.5, 10.5, 29.0], "elements": "Si O O Si Si O O O O Si O O O Si O Si O Si O O O O Si O Si Si Si Si O O Si O O O Si Si Si Si O O O O Si O O O Si O O O O O O O O Si O O O O O O O O O Si O Si O Si O Si O O O Hf O O Hf O Hf Hf Hf O O Hf Hf O Hf O O O Hf O Hf O O O O O Hf Hf O O Hf O Hf O O O O O O Hf Hf O O Hf O O O O O Hf O Hf O O O Hf O Hf O O O Hf Hf O O Hf O O O O Gd O Li Gd Gd O Li O O Gd O Gd O O O Gd O O", "tags": "011110101110101011011100011100110011010010000101001111111101111000100001212211212121211222211211112122212211112111122122121122222212211212112121111111111111111111", "positions_angstrom": [[6.169, 8.598, 8.512], [10.222, 0.17, 11.947], [10.286, 3.077, 9.87], [9.038, 10.281, 10.924], [7.511, 0.899, 16.335], [3.147, 6.063, 6.753], [3.332, 6.696, 11.039], [7.966, 6.501, 6.01], [5.329, 8.12, 9.821], [9.576, 6.606, 11.946], [8.251, 2.071, 15.573], [3.481, 0.656, 8.173], [7.484, 1.001, 18.057], [1.668, 5.991, 7.443], [0.577, 6.967, 11.25], [1.436, 3.488, 6.144], [1.409, 5.081, 13.959], [0.662, 1.205, 12.813], [7.749, 8.847, 8.703], [5.49, 6.438, 15.522], [5.484, 1.003, 10.205], [5.374, 0.369, 12.795], [9.06, 3.06, 6.49], [9.16, 4.525, 7.134], [2.323, 1.757, 8.36], [1.321, 3.192, 10.507], [5.166, 9.409, 13.495], [1.878, 6.246, 10.53], [2.502, 4.258, 5.131], [5.231, 5.897, 5.353], [8.793, 7.84, 9.452], [1.435, 2.183, 11.778], [0.892, 1.212, 8.882], [1.892, 6.64, 8.923], [4.057, 8.19, 10.899], [2.4, 4.543, 15.047], [6.396, 6.218, 6.497], [2.251, 9.772, 14.807], [6.425, 4.864, 7.434], [9.197, 1.808, 7.523], [9.395, 5.164, 12.625], [5.918, 7.503, 7.352], [6.14, 3.351, 6.857], [2.119, 2.193, 6.808], [5.834, 2.175, 7.927], [2.597, 2.862, 9.498], [3.899, 4.96, 5.78], [2.158, 5.543, 16.385], [10.445, 3.09, 5.549], [4.702, 3.563, 6.108], [2.17, 3.037, 15.672], [5.436, 3.958, 16.501], [1.618, 4.708, 10.877], [1.674, 0.201, 13.612], [7.224, 2.139, 12.061], [6.37, 0.879, 11.592], [6.496, 8.909, 14.25], [8.778, 0.909, 9.824], [7.493, 2.953, 5.974], [3.947, 4.552, 14.541], [8.441, 6.97, 10.787], [9.75, 9.017, 10.126], [6.63, 4.438, 14.162], [9.209, 6.753, 8.341], [0.376, 6.528, 6.522], [5.028, 0.92, 8.591], [1.694, 8.275, 15.077], [9.854, 1.72, 9.005], [5.696, 10.062, 8.091], [9.309, 6.097, 6.892], [1.32, 4.409, 7.504], [5.462, 4.868, 15.121], [7.343, 10.186, 22.052], [5.316, 8.67, 17.05], [2.09, 2.45, 23.817], [5.594, 3.821, 22.342], [3.895, 0.655, 18.133], [3.88, 9.496, 14.564], [3.845, 6.405, 23.445], [9.618, 4.409, 15.791], [2.093, 3.82, 22.344], [5.7, 10.102, 18.366], [9.093, 9.072, 22.344], [9.118, 1.026, 19.961], [5.596, 5.26, 23.868], [7.451, 2.34, 19.745], [0.365, 7.623, 19.8], [7.342, 7.66, 21.86], [0.345, 6.407, 23.445], [0.34, 7.659, 21.86], [9.093, 7.701, 23.818], [5.312, 8.907, 20.019], [1.965, 10.18, 18.244], [5.595, 0.01, 23.867], [2.217, 4.73, 18.373], [0.285, 8.941, 18.243], [5.667, 6.339, 19.964], [9.134, 3.522, 20.284], [2.09, 7.7, 23.82], [9.406, 7.66, 13.181], [2.092, 9.071, 22.346], [7.345, 6.406, 23.444], [3.838, 7.659, 21.861], [7.458, 8.858, 18.427], [0.344, 1.157, 23.442], [0.343, 10.184, 22.054], [0.265, 2.366, 19.708], [3.965, 5.984, 18.17], [1.999, 1.061, 19.768], [5.898, 0.778, 16.22], [0.34, 2.408, 21.858], [9.141, 6.858, 16.455], [9.296, 6.332, 19.32], [8.946, 5.159, 17.556], [7.446, 7.307, 19.698], [9.093, 0.01, 23.868], [3.837, 2.408, 21.858], [5.664, 4.803, 18.457], [0.345, 4.936, 22.055], [2.094, 0.009, 23.868], [2.081, 3.573, 20.172], [5.591, 2.451, 23.813], [2.083, 8.823, 20.259], [3.808, 7.472, 19.687], [2.096, 5.258, 23.869], [3.844, 1.157, 23.443], [9.091, 2.451, 23.814], [3.844, 4.935, 22.054], [5.591, 7.701, 23.816], [9.094, 3.822, 22.342], [7.101, 6.194, 17.892], [7.344, 1.158, 23.441], [3.843, 10.184, 22.054], [0.15, 1.074, 17.919], [1.872, 6.272, 19.59], [5.593, 9.072, 22.343], [3.849, 2.039, 19.804], [7.339, 2.411, 21.857], [5.594, 3.602, 20.138], [9.127, 10.118, 18.503], [9.095, 5.26, 23.868], [9.126, 8.781, 20.242], [7.344, 4.937, 22.052], [3.027, 8.47, 18.051], [0.003, 2.424, 16.023], [3.733, 3.305, 18.214], [7.701, 8.522, 12.857], [4.097, 2.04, 16.324], [7.173, 7.95, 16.136], [5.689, 1.115, 19.878], [1.158, 9.087, 10.862], [2.184, 0.18, 16.188], [2.927, 9.247, 10.641], [3.655, 7.463, 16.216], [7.548, 10.065, 11.546], [10.497, 6.483, 14.761], [8.415, 10.026, 16.364], [0.328, 3.86, 18.134], [10.285, 2.076, 13.829], [8.317, 3.384, 13.476], [4.827, 8.326, 12.352], [7.521, 3.744, 18.261]]}, "structure_after_r2SCAN": {"cell_angstrom": [10.5, 10.5, 29.0], "elements": "Si O O Si Si O O O O Si O O O Si O Si O Si O O O O Si O Si Si Si Si O O Si O O O Si Si Si Si O O O O Si O O O Si O O O O O O O O Si O O O O O O O O O Si O Si O Si O Si O O O Hf O O Hf O Hf Hf Hf O O Hf Hf O Hf O O O Hf O Hf O O O O O Hf Hf O O Hf O Hf O O O O O O Hf Hf O O Hf O O O O O Hf O Hf O O O Hf O Hf O O O Hf Hf O O Hf O O O O Gd O Li Gd Gd O Li O O Gd O Gd O O O Gd O O", "tags": "011110101110101011011100011100110011010010000101001111111101111000100001212211212121211222211211112122212211112111122122121122222212211212112121111111111111111111", "positions_angstrom": [[6.169, 8.598, 8.512], [10.184, 0.189, 11.948], [10.273, 3.109, 9.815], [9.015, 10.281, 10.915], [7.54, 1.17, 16.215], [3.147, 6.063, 6.753], [3.335, 6.721, 11.051], [7.966, 6.501, 6.01], [5.345, 8.115, 9.825], [9.585, 6.626, 11.891], [8.212, 2.365, 15.434], [3.481, 0.656, 8.173], [7.534, 1.303, 17.922], [1.668, 5.991, 7.443], [0.581, 7.035, 11.226], [1.436, 3.488, 6.144], [1.527, 5.357, 13.819], [0.638, 1.26, 12.748], [7.749, 8.847, 8.703], [5.56, 6.638, 15.421], [5.458, 1.014, 10.185], [5.343, 0.468, 12.736], [9.06, 3.06, 6.49], [9.16, 4.525, 7.134], [2.323, 1.757, 8.36], [1.305, 3.24, 10.452], [5.176, 9.513, 13.437], [1.881, 6.28, 10.531], [2.502, 4.258, 5.131], [5.231, 5.897, 5.353], [8.8, 7.857, 9.43], [1.411, 2.206, 11.698], [0.892, 1.212, 8.882], [1.892, 6.64, 8.923], [4.066, 8.206, 10.884], [2.451, 4.732, 14.92], [6.396, 6.218, 6.497], [2.28, 9.955, 14.757], [6.425, 4.864, 7.434], [9.197, 1.808, 7.523], [9.443, 5.139, 12.422], [5.918, 7.503, 7.352], [6.14, 3.351, 6.857], [2.119, 2.193, 6.808], [5.834, 2.175, 7.927], [2.588, 2.899, 9.461], [3.899, 4.96, 5.78], [2.236, 5.719, 16.272], [10.445, 3.09, 5.549], [4.702, 3.563, 6.108], [2.154, 3.224, 15.493], [5.588, 4.205, 16.418], [1.592, 4.745, 10.854], [1.696, 0.302, 13.525], [7.244, 2.151, 11.957], [6.367, 0.9, 11.534], [6.535, 9.052, 14.151], [8.778, 0.92, 9.824], [7.493, 2.953, 5.974], [4.032, 4.622, 14.511], [8.417, 7.024, 10.773], [9.755, 9.042, 10.099], [6.662, 4.672, 13.975], [9.209, 6.753, 8.341], [0.376, 6.528, 6.522], [5.028, 0.92, 8.591], [1.701, 8.471, 15.05], [9.854, 1.72, 9.005], [5.696, 10.062, 8.091], [9.309, 6.097, 6.892], [1.32, 4.409, 7.504], [5.554, 5.074, 15.009], [7.382, 10.521, 21.894], [5.402, 8.889, 16.981], [2.129, 2.785, 23.66], [5.633, 4.156, 22.184], [3.946, 0.949, 18.018], [3.899, 9.62, 14.505], [3.884, 6.74, 23.287], [9.671, 4.683, 15.759], [2.132, 4.155, 22.187], [5.739, 10.391, 18.224], [9.132, 9.407, 22.187], [9.154, 1.355, 19.82], [5.635, 5.595, 23.71], [7.497, 2.631, 19.61], [0.409, 7.943, 19.664], [7.381, 7.995, 21.703], [0.384, 6.742, 23.287], [0.38, 7.994, 21.702], [9.132, 8.036, 23.66], [5.358, 9.23, 19.901], [2.03, 10.476, 18.17], [5.634, 0.345, 23.71], [2.279, 5.03, 18.282], [0.346, 9.257, 18.122], [5.73, 6.672, 19.822], [9.184, 3.84, 20.144], [2.129, 8.035, 23.662], [9.335, 7.654, 13.141], [2.132, 9.406, 22.188], [7.384, 6.741, 23.286], [3.877, 7.994, 21.704], [7.519, 9.179, 18.309], [0.382, 1.492, 23.285], [0.382, 10.519, 21.896], [0.314, 2.68, 19.584], [4.018, 6.258, 18.083], [2.063, 1.4, 19.65], [5.935, 0.963, 16.108], [0.378, 2.743, 21.7], [9.305, 7.14, 16.492], [9.34, 6.658, 19.274], [9.046, 5.428, 17.523], [7.505, 7.636, 19.571], [9.132, 0.345, 23.71], [3.876, 2.743, 21.701], [5.75, 5.118, 18.326], [0.384, 5.271, 21.897], [2.133, 0.344, 23.711], [2.149, 3.903, 20.046], [5.63, 2.786, 23.656], [2.112, 9.173, 20.115], [3.876, 7.783, 19.56], [2.135, 5.593, 23.712], [3.883, 1.492, 23.285], [9.13, 2.786, 23.656], [3.883, 5.27, 21.897], [5.63, 8.036, 23.658], [9.133, 4.157, 22.184], [7.194, 6.486, 17.798], [7.383, 1.493, 23.283], [3.882, 10.519, 21.897], [0.223, 1.377, 17.841], [1.915, 6.62, 19.431], [5.632, 9.407, 22.186], [3.907, 2.354, 19.656], [7.378, 2.746, 21.7], [5.613, 3.926, 19.992], [9.19, 10.432, 18.373], [9.134, 5.595, 23.71], [9.185, 9.128, 20.102], [7.383, 5.272, 21.894], [3.114, 8.78, 17.955], [0.003, 2.654, 15.906], [3.75, 3.591, 18.052], [7.528, 8.361, 12.646], [4.153, 2.348, 16.16], [7.291, 8.19, 16.04], [5.745, 1.435, 19.72], [1.167, 9.131, 10.768], [2.226, 0.395, 16.101], [2.946, 9.269, 10.608], [3.721, 7.686, 16.127], [7.505, 10.062, 11.493], [10.608, 6.744, 14.74], [8.515, 10.341, 16.251], [0.392, 4.186, 18.063], [10.274, 2.156, 13.75], [8.3, 3.479, 13.304], [4.848, 8.384, 12.331], [7.583, 4.042, 18.171]]}, "run_times": ["melt and quench of 2 cells with the learned potential PET-MAD, 64 runs (162 atoms): 2,185 to 7,418 s each on 4 vCPUs (AMD EPYC, Intel Xeon).", "r²SCAN relaxation in VASP, 126 runs (162 atoms): 1,263 to 5,955 s each on 16 vCPUs (AMD EPYC, Intel Xeon).", "HSE06 single point in VASP, 4 runs (162 atoms): 1,555 to 2,656 s each on 16 vCPUs (AMD EPYC)."]}